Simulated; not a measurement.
{"formula": "TiSi2", "space_group": "Fddd", "property": "relaxed structure and ground state", "method": {"name": "r²SCAN", "program": "VASP 6.6.1", "in_general": "The crystal is relaxed with density functional theory in VASP, a plane-wave PAW code, using r²SCAN, a meta-GGA functional, with spin. DFT starts from a learned potential's guess (PET-MAD or PET-OMat) where that lies near the starting structure, and from the starting structure too where the guess goes far. A few collinear magnetic orders are tried wherever a moment survives, and the relaxation keeps the starting symmetry unless such an order lowers it. All this is at 0 K, for perfectly ordered crystals, without zero-point energy, spin–orbit coupling, a Hubbard U or long-range dispersion forces. VASP gives the energies, forces and stresses, and our own optimiser moves the atoms and the cell, with the stress corrected for the finite cutoff."}, "values": {"volume_Å3_per_atom": 13.96, "density_g_per_cm3": 4.12, "formation_energy_eV_per_atom": -0.517, "cohesive_energy_eV_per_atom": 5.19, "band_gap_eV": 0.0, "magnetic_order": "none"}, "structure": {"origin_choice": 2, "cell": {"a": 4.78, "b": 8.226, "c": 8.523}, "sites": [["Ti", "8a", 0.125, 0.125, 0.125], ["Si", "16f", 0.125, 0.4626, 0.125]], "relaxed_in": "r²SCAN", "starting_structure": "a measured one from the Crystallography Open Database", "before_relaxation": {"space_group": "Fddd", "origin_choice": 2, "cell": {"a": 4.8, "b": 8.268, "c": 8.552}, "sites": [["Ti", "8a", 0.125, 0.125, 0.125], ["Si", "16f", 0.125, 0.4617, 0.125]]}}, "measured": ["Measured at an unlisted temperature: a = 4.800 Å, b = 8.268 Å and c = 8.552 Å (Materials Research Society Symposia Proceedings 646 N4.3.1, 2001; COD 1532210). The relaxed volume is 1.3% smaller. In the measured cell, the relaxed fractional coordinates put every atom within 0.01 Å of its measured place."], "notes_on_the_results": {"notes": ["Relaxed TiSi₂: space group Fddd, 6 atoms in the primitive cell, 13.96 Å³ per atom, 4.12 g/cm³", "Neighbours: Ti has 10 Si (4 at 2.55, 4 at 2.74 and 2 at 2.78 Å) and 4 Ti at 3.19 Å. Si has 5 Si (2 at 2.52, 1 at 2.67 and 2 at 2.79 Å) and 5 Ti (2 at 2.55, 2 at 2.74 and 1 at 2.78 Å).", "Formation energy: −0.517 eV per atom, from ω-Ti (space group P6/mmm, lower in r²SCAN than its usual form) and Si (space group Fd-3m).", "Cohesive energy: 5.19 eV per atom, from free atoms. The elements' own are Ti 4.67, Si 4.67. These all leave out spin–orbit coupling, which usually lowers a free atom's energy more than a bound one's, and so would probably lower the crystal's cohesive energy by up to about 0.02 eV per atom.", "Magnetism: no moments. No lower state came from starting with parallel spins.", "Band gap (r²SCAN): none, so it is a metal. The density of states at the Fermi level, averaged over about 0.1 eV, is 0.36 per eV per atom."]}, "run_times": {"this_calculation": ["VASP, r²SCAN single point, 4 runs (6 atoms): from 58 s (288 k-points, light settings) to 2.5 min (288 k-points, spin-polarised, light settings) on 4 vCPUs (AMD EPYC), summing to 6.2 min.", "The learned potential PET-OMat, finite-difference Hessian to precondition DFT's relaxation, 2 runs (6 atoms): 8 to 10 s each on 4 vCPUs.", "VASP, r²SCAN relaxation (6 atoms, 240 k-points, 2 steps): 2.2 min on 4 vCPUs (AMD EPYC).", "VASP, r²SCAN relaxation (6 atoms, 576 k-points, 2 steps): 80 s on 16 vCPUs (AMD EPYC).", "VASP, r²SCAN single point with band energies (6 atoms, 8×8×8 k-mesh, bands at 223 k-points): 1.7 min on 16 vCPUs (AMD EPYC).", "Together these used 83 vCPU-minutes."]}}